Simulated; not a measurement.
{"formula": "YAgGe2S6", "space_group": "C2/c", "property": "orbital make-up of the electronic states", "method": {"name": "r²SCAN, with Löwdin's projections of the states", "program": "our DFT code", "known_error": "In our tests on 61 crystals, our DFT code and VASP agreed within 0.05 eV on a centre and 1 point on a share nine times in ten, but another choice of orbitals often changes a share by 10 to 60% of itself, and typically moves a centre by 0.1 eV, or by 0.3 for an early metal's d and 0.7 for a metal's p."}, "notes": ["Our DFT code projects the states on free atoms' orbitals, made orthogonal by Löwdin's method, and our own script averages over energy, so counts and shares are approximate.", "A shell's centre is the mean energy of the middle 80% of its filled states, over all its element's atoms, and its marks are the means around their 10% and 90% points. Its count includes its share of the bonds, so a formally empty shell has one too.", "Energies are from the valence-band top, and states are counted down to −12 eV, or −17 for Y 4d, Ge 4s, Ge 4p and S 3p. A shell may have gaps between its marks, so its centre is a mean and needn't be a level. Weight in a distant band can pull a mark far out, and the centre too.", "The shares of the highest filled and the lowest empty state are means over any states that are degenerate with them. Those within 0.3 eV can differ, since a flatter band nearby can outweigh that state.", "The rest of the states lies in shells that aren't named, such as most elements' outer s, or in no orbital, as between the atoms. Most metals' empty p shells aren't projected on, so their neighbours' counts and shares take in part of that weight.", "The d shell of Y is wide enough to take in part of the neighbours' states, so its weight in the filled states can be too high.", "The remaining notes are on the crystal's structure and ground state.", "r²SCAN puts Cu's and Ag's filled d levels too high, so such a compound's gap is typically 0.6 to 1.1 eV too narrow, and can close."], "values": {"filled_shells": {"Ag 4d": {"electrons_per_atom": 9.8, "centre_eV": -2.81, "lower_mark_eV": -4.0, "upper_mark_eV": -1.2}, "Y 4d": {"electrons_per_atom": 1.6, "centre_eV": null, "lower_mark_eV": null, "upper_mark_eV": -1.1}, "Ge 4s": {"electrons_per_atom": 1.2, "centre_eV": -10.39, "lower_mark_eV": -14.6, "upper_mark_eV": -6.4}, "Ge 4p": {"electrons_per_atom": 2.1, "centre_eV": null, "lower_mark_eV": null, "upper_mark_eV": -2.6}, "S 3p": {"electrons_per_atom": 4.6, "centre_eV": -2.61, "lower_mark_eV": -5.5, "upper_mark_eV": -0.8}}, "shares_within_0.3_eV_of_the_valence_band_top_percent": {"S 3p": 64, "Ag 4d": 24, "Y 4d": 2, "Ge 4p": 2, "the rest": 7}, "shares_within_0.3_eV_of_the_conduction_band_bottom_percent": {"S 3p": 32, "Y 4d": 31, "Ge 4s": 22, "Ge 4p": 3, "Ag 4d": 1, "the rest": 11}, "shares_of_the_highest_filled_state_percent": {"S 3p": 67, "Ag 4d": 25, "Y 4d": 2, "Ge 4p": 1, "the rest": 6}, "shares_of_the_lowest_empty_state_percent": {"S 3p": 34, "Ge 4s": 26, "Y 4d": 18, "Ag 4d": 2, "Ge 4p": 2, "the rest": 19}}, "structure": {"cell": {"a": 12.681, "b": 11.615, "c": 6.563, "beta": 107.02}, "sites": [["Ag", "4e", 0, 0.2192, 0.25], ["Y", "4e", 0, 0.6219, 0.25], ["Ge", "8f", 0.2006, 0.0761, 0.7581], ["S", "8f", 0.1169, 0.4282, 0.1575], ["S", "8f", 0.1308, 0.07, 0.0356], ["S", "8f", 0.1374, 0.2418, 0.6096]], "relaxed_in": "r²SCAN", "starting_structure": "a calculated one from the Alexandria database"}, "ground_state": {"method": "r²SCAN", "program": "our DFT code", "energy_above_hull_meV_per_atom": 56, "magnetic_order": "none"}, "notes_on_the_results": {"notes": ["Part of Y 4d lies far down, among the s bands, which pull its lower mark down to −12.0 eV, and can pull its centre too, which comes out at −3.79 eV, so neither is given as a value.", "Part of Ge 4p lies far down, among the s bands, which pull its lower mark down to −12.9 eV, and can pull its centre too, which comes out at −6.56 eV, so neither is given as a value."]}, "run_times": {"this_property": ["Our DFT code, r²SCAN single point with density of states (20 atoms, 36 k-points, 441-point k-mesh for the density of states): 47 s on 16 vCPUs (AMD EPYC)."]}}